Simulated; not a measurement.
{"formula": "Ta3AlC2", "space_group": "P6_3/mmc", "property": "dilute substitutional solute", "of": {"solute": "Se"}, "method": {"name": "r²SCAN supercell, relaxed in a fixed cell and corrected for its strain", "program": "dft", "known_error": "In pure non-magnetic metals, plain r²SCAN missed 22 measured heats of solution by 0.13 eV on average and up to 0.5, 32 changes of volume by 0.6 Å³ and up to 3.8, with transition metals' the worst, and 18 bindings with a vacancy by 0.07 eV and up to 0.2, and all three heats at saturation were 0.3 to 0.7 eV too high; no compound was checked."}, "notes": ["One atom of Se took the place of one of Al or Ta or C in a supercell of 108 atoms that repeats every 9.3 Å, and the atoms were relaxed in the fixed cell. Each of four unlike sites was calculated.", "An element's sites are numbered in the order in which the structure lists them.", "The values leave out spin–orbit coupling."], "values": {"replaces": "Al", "heat_of_solution_from_its_element_eV": 1.78, "chemical_potential_of_the_replaced_atom_for_that_heat_from_its_element_eV": -0.37, "heat_of_solution_at_saturation_eV": 3.21, "change_of_volume_Å3_per_solute_atom": 0.6}, "structure": {"cell": {"a": 3.088, "c": 19.189}, "sites": [["Ta", "2a", 0, 0, 0], ["Ta", "4f", "1/3", "2/3", 0.1342], ["Al", "2b", 0, 0, 0.25], ["C", "4f", "1/3", "2/3", 0.5682]], "relaxed_in": "r²SCAN", "starting_structure": "a measured one from the Crystallography Open Database"}, "ground_state": {"method": "r²SCAN", "program": "dft", "energy_above_hull_meV_per_atom": 0, "magnetic_order": "none"}, "notes_on_the_results": {"notes": ["Its heat of solution on Al is 1.78 eV, counted from trigonal Se (space group P3_121). That is for the growth of the host that favours the solute most, with a chemical potential, counted from the element at 0 K, of −0.37 eV for Al, in equilibrium with solid Ta₄C₃ from our own calculations and solid Ta₂C from the Materials Project. The heat would be 3.62 eV on Ta2, 3.69 eV on C and 7.24 eV on Ta1, in the growth that favours each. So those differences needn't be site preferences. The Se prefers the site of Al to that of C by 2.04 eV where the host is grown poorest in Al, the site of Al to that of Ta2 by 1.63 eV where it is poorest in Ta, and the site of Al to that of C by 1.84 eV where it is poorest in C. At saturation the heat on Al is 3.21 eV, with chemical potentials, counted from the elements at 0 K, of −1.43 eV for Se and −0.37 eV for Al, in equilibrium with solid Ta₄C₃ from our own calculations, solid Al₂Se₃ from the Materials Project and solid Ta₂C from the Materials Project. That heat depends on how stable solid Ta₄C₃ really is, for which only a predicted structure was used. The higher the heat at saturation, the less dissolves.", "With the Se on Al, relaxing moves the nearest atoms: 6 Ta by 0.04 Å inwards; 6 Al by 0.11 Å outwards. The Se stays on the site, and as nearest neighbours has 6 Ta at 2.81 Å and 6 Al at 3.20 Å. By the cell's stress and the host's bulk modulus, each atom of Se would swell the crystal by 0.6 Å³, or 4% of a mean atom's volume. This state has no moments, and no run started with one on the solute.", "On Ta2 the Se would change the volume by +6.4 Å³, ends 1.15 Å off the site, and has 3 Al at 2.47 Å. On C it would change the volume by +14.5 Å³, and has 6 Ta at 2.40 to 2.49 Å. On Ta1 it would change the volume by +0.8 Å³, and has 6 C at 1.99 to 2.42 Å.", "No site between the atoms was calculated. Each cell was relaxed again after the Se had been pushed 0.3 Å off its place, so that no symmetry could hold it. That lowered the cell's energy by 0.06 eV for the lone Se on Ta1, and the results above are for that form. A lower form may still have been missed. Zero-point motion and the entropy of vibrations are left out."]}, "run_times": {"this_property": ["Choice of a supercell: 2 s on 16 vCPUs (AMD EPYC).", "r²SCAN single point, 2 runs (12 atoms, 1,323 k-points): 10 to 13 s each on 4 vCPUs (Intel Xeon 6975P-C).", "r²SCAN single point, 11 runs: from 8 s (12 atoms, 1,323 k-points) to 12 min (108 atoms, 147 k-points) on 16 vCPUs (AMD EPYC), summing to 36 min.", "r²SCAN relaxation in a fixed cell, 13 runs (108 atoms, 18 k-points): from 53 s (4 steps) to 4.2 min (7 steps) on 16 vCPUs (AMD EPYC), summing to 28 min.", "Together these used 17 vCPU-hours.", "Its runs, timed or not, include those on the perfect crystal, but not any shared ones behind its elements' energies and its competing phases."]}}